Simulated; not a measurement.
{"formula": "CoSc2IrO8", "space_group": "Cmmm", "property": "optical response and colour of a metal", "method": {"name": "r²SCAN+U (U = 2.3 eV on Co)", "program": "dft", "known_error": "In our tests on 21 metals, its reflectance near 633 nm missed the measured one by 4 percentage points in the median, but by 19 to 28 in copper, TiN and AuAl₂, and in an earlier test by 38 in VN."}, "notes": ["The spectrum is that of independent particles, without local fields or spin–orbit coupling. The free electrons' damping isn't calculated, but taken as 0.1 eV. The transitions between bands are smeared by 0.1 eV, and their lifetimes, which would smooth peaks and dips, are left out.", "A reflectance is a flat surface's at normal incidence, and the colour is that of its mirror reflection in daylight. They and ε are means over polarisations. The film is free-standing and has that mean ε, and the sunlight is AM1.5G. The sphere is far smaller than the wavelength, and a value for a range is a mean over photon energy.", "These are the figures of the magnetic order that is given, and can change much with that order. The plasma energy and colour can be far off if the moments are false.", "The remaining notes are on the crystal's structure and ground state.", "The magnetic orders were compared without spin–orbit coupling, which is strong on Ir, and can change which is lowest.", "r²SCAN+U can choose the wrong magnetic order, or give one to a crystal that really has none."], "caution": "Some of these results are doubtful; see the notes after them.", "values": {"unscreened_plasma_energy_of_free_electrons_eV": null, "polarisation_of_plasmon_and_onset": "none, as they are those of the mean ε", "lowest_plasmon_eV": null, "interband_onset_eV": null, "reflectance_percent": {"450 nm": 31, "550 nm": 34, "633 nm": 38, "650 nm": 38}, "permittivity_at_633_nm": {"ε1": 2.8, "ε2": 9.8}, "interband_ε2": {"0.5 eV": 8.0, "0.75 eV": 8.8, "1 eV": 7.5, "1.25 eV": 7.5, "1.5 eV": 10, "2 eV": 9.4, "3 eV": 4.4, "5 eV": 2.0}, "colour_CIELAB": {"L*": 65, "a*": 4, "b*": 6, "C*": 7}, "sunlight_absorbed_by_an_opaque_piece_percent": 66, "daylight_through_a_10_nm_film_percent": 49, "width_of_hyperbolic_range_eV": 0.0, "absorption_of_a_small_sphere_in_water_um2_per_um3": {"400 to 700 nm": 25, "700 to 1350 nm": 6.3}, "mean_interband_ε2_from_800_to_2500_nm": 8.2}, "structure": {"cell": {"a": 6.407, "b": 6.72, "c": 6.303}, "sites": [["Co", "2a", 0, 0, 0], ["Sc", "4l", 0, 0.5, 0.2433], ["Ir", "2d", 0, 0, 0.5], ["O", "4g", 0.2845, 0, 0], ["O", "4h", 0.2931, 0, 0.5], ["O", "8n", 0, 0.1867, 0.2738]], "relaxed_in": "r²SCAN+U (U = 2.3 eV on Co)", "starting_structure": "a calculated one from the Alexandria database"}, "ground_state": {"method": "r²SCAN+U", "program": "dft", "energy_above_hull_meV_per_atom": 95, "magnetic_order": "ferrimagnetic"}, "notes_on_the_results": {"notes": ["In this method it is a semimetal, whose few free carriers depend on how the Fermi level is smeared. Their plasma energy comes out about 1.3 eV (1.4 along a, 1.3 along b and 1.1 along c), which is too rough to count as a value, and the plasmon gets none either.", "Up to 8 eV, the mean ε₂ of the transitions between bands has a local peak of 11 at 1.6 eV. It is already over 1 at 0.3 eV, the lowest energy that is looked at, so no onset is given.", "At 633 nm, depending on the polarisation, it reflects 37% along a, 41% along b and 36% along c, a contrast of 5 points.", "Between 0.5 and 5 eV, a small sphere of it in water absorbs with its most prominent peak at 3.12 eV, where its cross-section for each volume is 41 μm² per μm³ and ε is −0.83 + 3.4i for the polarisation that absorbs most. The sphere's plasmon needs ε₁ near −3.5 and a small ε₂.", "From 2.67 eV to 3.30 eV, ε₁ is negative for one polarisation and positive for another, and that is the widest of several such stretches. But to count as hyperbolic it has to be larger in size than ε₂ in both, and no such range is 0.05 eV wide. Within that stretch it comes nearest at 3.08 eV, where ε is 0.26 + 5.2i along a, 2.0 + 2.4i along b and −0.93 + 3.8i along c.", "The remaining notes are on the crystal's structure and ground state.", "The crystal comes out as a metal with its U, which suits insulators: a U favours moments, and an order of charges or orbitals that would open a gap can be missed.", "Spin–orbit coupling takes the ground state's density of states at the Fermi level from 0.26 to 0.32 per eV per atom."]}, "run_times": {"this_property": ["r²SCAN+U single point with independent-particle optics (12 atoms, 640 k-points, 320-point k-mesh for the optics, 118 bands, k·p interpolation between the k-points, spin-polarised): 59 s on 16 vCPUs (AMD EPYC)."]}}